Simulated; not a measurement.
{"formula": "C4H6ON2S2", "space_group": "P-1", "property": "relaxed structure and formation energy", "method": {"name": "r²SCAN+rVV10", "program": "dft", "known_error": "On molecular and organic crystals with hydrogen in our tests, none with a Hubbard U, it put 14 formation energies 0.1 eV per atom below their measured enthalpies, and made volumes 5% too small, on average. Its competing phases and elements may have used any of our builds. Put on one zero, their energies agreed within 0.13 meV per atom in nine of ten, but about one magnetic run in fifty ended in another state."}, "notes": ["The hull is built from a list of measured and predicted phases of these elements, in the same method. Most of those were relaxed by a learned potential and then loosely by DFT, which in a few left the potential's cell as it was.", "The formation energy leaves out zero-point energy, which matters with so much hydrogen, and in our tests those of compounds rich in N–H bonds lay 0.06 to 0.19 eV per atom below their measured enthalpies.", "The cohesive energy is relative to free atoms, and not to free molecules.", "An organic compound can lie far above the hull and still keep, since its bonds change only over high barriers.", "A label such as C1 counts that element's sites, in the structure's order.", "The formation energy is relative to graphite, H₂ molecules, O₂ molecules, N₂ molecules and orthorhombic S₈.", "Our list of phases has no other structure of this formula, so none was compared.", "In a crystal of molecules, the gap in r²SCAN+rVV10 was typically 35 to 45% narrower than by G₀W₀ in our tests."], "values": {"formation_energy_eV_per_atom": -0.114, "energy_above_hull_meV_per_atom": 267, "cohesive_energy_eV_per_atom": 4.34, "band_gap_eV": 2.99, "gap_is_direct": true, "least_direct_gap_eV": 2.99, "density_g_per_cm3": 1.61, "volume_Å3_per_atom": 11.15, "magnetic_order": "none", "dimensions_of_bonding": 0, "is_polar": false, "nearest_neighbours_Å": {"H–N": 1.03, "C–H": 1.09, "C–N": 1.3, "C–O": 1.31, "C–S": 1.67}, "neighbours": {"C1": "1 N at 1.30 Å, 1 O at 1.31 Å (N–C–O 126°) and 1 S at 1.75 Å", "C2": "1 N at 1.34 Å and 2 S at 1.67 and 1.75 Å", "C3": "2 H at 1.09 Å (109° apart), 1 O at 1.46 Å and 1 C at 1.50 Å (O–C–C 107°)", "C4": "3 H at 1.09 Å and 1 C at 1.50 Å", "H1, H2, H4, H5 and H6": "1 C at 1.09 Å", "H3": "1 N at 1.03 Å, facing 1 S at 2.25 Å (N–H···S 174°)", "O": "2 C at 1.31 and 1.46 Å (115° apart)", "N1": "1 C at 1.30 Å and 1 N at 1.36 Å (C–N–N 109°)", "N2": "1 H at 1.03 Å, 1 C at 1.34 Å and 1 N at 1.36 Å (C–N–N 120°)", "S1": "2 C at 1.75 Å (89° apart)", "S2": "1 C at 1.67 Å"}, "lowest_mixture_of_other_formulas": [{"formula": "(NH4)2S5", "space_group": "P2_1/c", "share_of_atoms": 0.393, "formation_energy_eV_per_atom": -0.3, "structure_is_from": "the Materials Project"}, {"formula": "NH4CH2O2N", "space_group": "Ibam", "share_of_atoms": 0.314, "formation_energy_eV_per_atom": -0.731, "structure_is_from": "the Materials Project"}, {"formula": "C", "share_of_atoms": 0.238}, {"formula": "(NH4)2SO4", "space_group": "Pna2_1", "share_of_atoms": 0.036, "formation_energy_eV_per_atom": -0.92, "structure_is_from": "the Materials Project"}, {"formula": "N2", "space_group": "P4_2/mnm", "share_of_atoms": 0.019, "formation_energy_eV_per_atom": -0.047, "structure_is_from": "the Materials Project"}], "energy_above_that_mixture_meV_per_atom": 267}, "measured": ["Measured at an unlisted temperature: a = 6.031 Å, b = 8.117 Å, c = 8.762 Å, α = 116.55°, β = 93.70° and γ = 106.10° (Kang et al., Acta Crystallographica E, 2012; COD 2233535). The relaxed volume is 7.0% smaller. In the measured cell, the relaxed fractional coordinates put every atom but H within 0.16 Å of its measured place, and every H within 0.31 Å. A measured place of H is often rough, above all where it was found with X-rays, which hardly see H and put it too near the atom that it is bonded to.", "Measured: volume 11.99 Å³/atom (296 K, diffraction)."], "structure": {"cell": {"a": 5.78, "b": 8.06, "c": 8.756, "alpha": 115.68, "beta": 92.79, "gamma": 110.54}, "sites": [["C", "2i", 0.0814, 0.4597, 0.2566], ["C", "2i", 0.1675, 0.3584, 0.7669], ["C", "2i", 0.2137, 0.199, 0.1993], ["C", "2i", 0.3985, 0.1605, 0.2911], ["H", "2i", 0.0172, 0.0989, 0.1802], ["H", "2i", 0.2475, 0.186, 0.0737], ["H", "2i", 0.3767, 0.6158, 1.0051], ["H", "2i", 0.3576, 0.1727, 0.4151], ["H", "2i", 0.3811, 0.0073, 0.2078], ["H", "2i", 0.4064, 0.7337, 0.6851], ["O", "2i", 0.2454, 0.4068, 0.3108], ["N", "2i", 0.095, 0.652, 0.8873], ["N", "2i", 0.2298, 0.546, 0.896], ["S", "2i", 0.0918, 0.7001, 0.3875], ["S", "2i", 0.3065, 0.2037, 0.7523]], "relaxed_in": "r²SCAN+rVV10", "before_relaxation": {"source": "a measured one from the Crystallography Open Database", "space_group": "P-1", "cell": {"a": 6.031, "b": 8.117, "c": 8.762, "alpha": 116.55, "beta": 93.7, "gamma": 106.1}, "sites": [["C", "2i", 0.0704, 0.4537, 0.2487], ["C", "2i", 0.1743, 0.3621, 0.7767], ["C", "2i", 0.208, 0.1955, 0.2051], ["C", "2i", 0.4014, 0.1656, 0.2956], ["H", "2i", 0.0544, 0.1142, 0.2027], ["H", "2i", 0.2218, 0.1607, 0.0857], ["H", "2i", 0.342, 0.592, 0.969], ["H", "2i", 0.3853, 0.1999, 0.4133], ["H", "2i", 0.39, 0.0306, 0.2338], ["H", "2i", 0.4476, 0.7529, 0.7026], ["O", "2i", 0.2344, 0.401, 0.3031], ["N", "2i", 0.1019, 0.6595, 0.887], ["N", "2i", 0.234, 0.549, 0.8961], ["S", "2i", 0.0807, 0.6947, 0.3685], ["S", "2i", 0.3112, 0.2053, 0.763]]}}, "notes_on_the_results": {"notes": ["DFT reaches this structure both by itself and after a learned potential has taken the relaxation's first steps. No distortion of lower symmetry was looked for, except any that an order of spins or orbitals brings, so the crystal may be unstable against one.", "Its volume ends 7% smaller than in the measured structure from which it began. The calculation leaves out thermal and zero-point expansion.", "The strongest bonds, judged by their lengths, form separate C₄H₆ON₂S₂ groups, and the shortest contact between those is H–S at 2.25 Å. Between atoms other than H it is N–N at 3.25 Å.", "No moments survive from a start with parallel spins.", "The band gap is direct, at the zone-boundary point k = (0.5, 0, −0.5). Here k is in the reciprocal axes of the conventional cell."]}, "run_times": {"relaxation_and_ground_state": ["The learned potential PET-MAD, first guess at the structure, which DFT may not use (30 atoms): 25 s on 4 vCPUs (AMD EPYC).", "r²SCAN+rVV10 single point, 2 runs (30 atoms, 36 k-points, spin-polarised): 9 s each on 16 vCPUs (AMD EPYC).", "r²SCAN+rVV10 relaxation, 5 runs (30 atoms): from 8 s (36 k-points, 2 steps) to 31 s (36 k-points, 19 steps) on 16 vCPUs (AMD EPYC), summing to 90 s.", "r²SCAN+rVV10 single point with band energies, 2 runs (30 atoms, 36 k-points): 8 s (bands at 24 k-points) and 11 s (bands at 144 k-points) on 16 vCPUs (AMD EPYC).", "Together these used 36 vCPU-minutes."]}}